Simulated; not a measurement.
{"formula": "CeYO2S", "space_group": "P3m1", "property": "effective masses", "method": {"name": "r²SCAN without spin–orbit coupling or phonons, as the bare bands' conductivity masses, averaged over each edge's carriers at 300 K", "program": "The DFT code and BoltzTraP2 26.3.1", "known_error": "We have no test on magnets or on bands as narrow as its holes', whose masses depend strongly on the functional, and whose real carriers often hop as small polarons."}, "notes": ["A carrier's mass is the harmonic mean over directions.", "The distance to the next band is the least at one k-point, among the states within 0.1 eV of the edge.", "A density-of-states mass is that of one band with both spins which would hold as many carriers.", "The moments are held in their order, which a real crystal may have lost at 300 K. Another order, even of nearly the same energy, can halve or double a heavy mass.", "Values are capped at 50 mₑ. A heavier mass is only rough, and the interpolation's noise can make it far too light.", "The remaining notes are on the crystal's structure and ground state.", "r²SCAN leaves the 4f electron of trivalent Ce at the Fermi level, which can make an insulator a metal. A partly filled 4f shell has several states in r²SCAN, and a calculation can end in one that is up to 0.1 eV per atom above the lowest.", "Beside the open 4f shell of trivalent Ce, Eu or Yb, the gap in r²SCAN usually opens at the 4f levels, and was 4 to 8 times too narrow in our tests on five oxides.", "r²SCAN can choose the wrong magnetic order, or give one to a crystal that really has none."], "caution": "Some of these results are doubtful; see the notes after them.", "structure": {"cell": {"a": 3.897, "c": 6.74}, "sites": [["Ce", "1a", 0, 0, 0], ["Y", "1b", "1/3", "2/3", 0.4357], ["O", "1a", 0, 0, 0.3562], ["O", "1b", "1/3", "2/3", 0.0993], ["S", "1c", "2/3", "1/3", 0.7093]], "relaxed_in": "r²SCAN", "starting_structure": "a calculated one from the Open Quantum Materials Database"}, "values": {"electron_mass_mₑ": 2.7, "electron_masses_by_direction_mₑ": {"in the ab plane": 2.6, "along c": 2.8}, "electron_density_of_states_mass_mₑ": 2.2, "effective_density_of_conduction_states_at_300_K_per_cm3": 8.1e+19, "conduction_bottom_at": "K", "distance_to_the_next_conduction_band_of_its_spin_eV": 0.37, "distance_to_the_conduction_bottom_of_the_other_spin_eV": 0.31, "hole_mass_mₑ": 24, "hole_masses_by_direction_mₑ": {"in the ab plane": 17, "along c": "over 50"}, "hole_density_of_states_mass_mₑ": 13, "effective_density_of_valence_states_at_300_K_per_cm3": 1.2e+21, "valence_top_at": "H", "distance_to_the_next_valence_band_of_its_spin_eV": 2.91, "distance_to_the_valence_top_of_the_other_spin_eV": 2.67}, "ground_state": {"method": "r²SCAN", "program": "dft", "energy_above_hull_meV_per_atom": 22, "magnetic_order": "ferromagnetic", "kind_of_order_is_decided_in_this_method": false}, "notes_on_the_results": {"notes": ["Holes, whose edge lies at H: 17.3 mₑ in the ab plane and 100 along c, with a harmonic mean of 23.9. Their density-of-states mass, that of one band with both spins which would hold as many carriers as all their valleys do, is 13.2 mₑ. At the edge's own wavevector, the next band of its spin lies 3.17 eV lower. Among the states within 0.1 eV of the edge, that vertical distance falls to about 2.91 eV. The other spin's edge lies about 2.67 eV lower.", "The gap of these bands, 0.47 eV, is well under HSE06's, 2.67, so their edges may be other states than the real ones, or have other shapes.", "The conduction band may be cerium's 4f, which r²SCAN misplaces.", "The remaining notes are on the crystal's structure and ground state.", "The magnetic order is undecided, since the lowest states are too close to rank with confidence.", "The gap depends on the order: in r²SCAN and on the same k-points, another state, with opposed spins and no net moment, has a gap that is 0.07 eV wider."]}, "run_times": {"this_property": ["r²SCAN single point with band energies, 2 runs (5 atoms, 576 k-points, spin-polarised): 1.8 min (bands at 93 k-points) and 2.0 min (bands at 76 k-points) on 4 vCPUs (Intel Xeon).", "r²SCAN single point with band energies, 2 runs (5 atoms, 576 k-points, bands at 320 k-points, spin-polarised): 42 to 45 s each on 16 vCPUs (Intel Xeon).", "BoltzTraP2, band interpolation and Boltzmann transport (5 atoms, 4 bands, 137 irreducible k-points): 4 s on 4 vCPUs (AMD EPYC).", "Together these used 38 vCPU-minutes."]}}